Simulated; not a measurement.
{"formula": "BaAg4Ga2", "space_group": "Cmmm", "property": "Bader charges", "method": {"name": "r²SCAN, with Bader's analysis of the density", "program": "our DFT code", "known_error": "In our tests on over 100 crystals, our DFT code's and VASP's mean charges of an element differed by 0.01 e in the median, and by about 0.3 e at most, in perchlorates, where our DFT code's match a calculation with all the electrons."}, "notes": ["A Bader charge is not an oxidation state: in a salt it's usually smaller, and in an alloy it also counts how the atoms share the space.", "Our own script averages the atoms' charges, and gives any maximum of the density on a bond between two like atoms of a non-metal or metalloid to those atoms.", "Electrons between the atoms, as in an electride, count as an atom's unless the density has a maximum there."], "values": {"mean_charges_e": {"Ba": 1.29, "Ag": -0.27, "Ga": -0.11}, "mean_basin_volumes_Å3": {"Ba": 26.6, "Ag": 21.1, "Ga": 20.5}}, "structure": {"cell": {"a": 4.707, "b": 13.682, "c": 4.726}, "sites": [["Ba", "2a", 0, 0, 0], ["Ag", "4i", 0, 0.3105, 0], ["Ag", "4j", 0, 0.1907, 0.5], ["Ga", "4j", 0, 0.4021, 0.5]], "relaxed_in": "r²SCAN", "starting_structure": "a calculated one from the Alexandria database"}, "ground_state": {"method": "r²SCAN", "program": "our DFT code", "energy_above_hull_meV_per_atom": 25, "magnetic_order": "none"}, "run_times": {"this_property": ["Our DFT code, r²SCAN single point with Bader charges (7 atoms, 576 k-points): 33 s on 4 vCPUs (AMD EPYC)."]}}